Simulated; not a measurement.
{"formula": "Hg3AsS4Br", "space_group": "P6_3mc", "property": "relaxed structure and ground state", "method": {"name": "revPBE", "program": "dft", "in_general": "The crystal is relaxed with density functional theory in a plane-wave PAW code, using revPBE, a GGA functional, with spin. DFT starts from a learned potential's guess (PET-MAD or PET-OMat) where that lies near the starting structure, and from the starting structure too where the guess goes far. A few collinear magnetic orders are tried wherever a moment survives, and the relaxation keeps the starting symmetry unless such an order lowers it. All this is at 0 K, for perfectly ordered crystals, without zero-point energy, spin–orbit coupling, a Hubbard U or long-range dispersion forces."}, "structure": {"cell": {"a": 7.598, "c": 14.4}, "sites": [["Hg", "6c", 0.4998, 0.5002, 0], ["As", "2a", 0, 0, -0.0059], ["S", "2b", "1/3", "2/3", 0.0836], ["S", "6c", 0.1514, 0.8486, 0.4132], ["Br", "2b", "1/3", "2/3", 0.6397]], "relaxed_in": "revPBE", "starting_structure": "a measured one from the Crystallography Open Database", "before_relaxation": {"space_group": "P6_3mc", "cell": {"a": 7.43, "c": 9.364}, "sites": [["Hg", "6c", 0.4954, 0.5046, 0], ["As", "2a", 0, 0, 0.018], ["S", "2b", "1/3", "2/3", 0.137], ["S", "6c", 0.1488, 0.8512, 0.3852], ["Br", "2b", "1/3", "2/3", 0.7216]]}}, "values": {"volume_Å3_per_atom": 40.0, "density_g_per_cm3": 4.08, "formation_energy_eV_per_atom": -0.139, "band_gap_eV": 1.93, "least_direct_gap_eV": 1.93, "magnetic_order": "none"}, "measured": ["The calculation began from the structure of COD 4321634 (Inorganic Chemistry, 2000, doi:10.1021/ic0003527)."], "notes_on_the_results": {"notes": ["Relaxed Hg₃AsS₄Br: space group P6_3mc, 18 atoms in the primitive cell, 40.00 Å³ per atom, 4.08 g/cm³", "Neighbours: Hg has 3 S (1 at 2.50 and 2 at 2.62 Å) and 1 Br at 2.98 Å [HgS₃Br, with angles of 92, 105, 109 and 124°]. As has 3 S at 2.31 Å [AsS₃ trigonal pyramid]. S1 has 3 Hg at 2.50 Å. S2 has 1 As at 2.31 Å and 2 Hg at 2.62 Å. Br has 3 Hg at 2.98 Å. The shortest Hg–Hg distance is 3.79 Å.", "The strongest bonds, judged by their lengths, form layers, and the shortest contact between those is S–S at 5.32 Å.", "DFT ends in this structure from a learned potential's guess, which lay near the starting structure.", "Formation energy: −0.139 eV per atom, from fcc Hg (space group Fm-3m; revPBE puts this form 1 meV per atom lower than α-Hg), grey As (space group R-3m), orthorhombic S₈ (space group Fddd) and solid Br₂ (space group Cmce).", "Magnetism: no moments survive from a start with parallel spins.", "Band gap (revPBE): 1.93 eV, direct, at Γ."]}, "run_times": {"this_calculation": ["The learned potential PET-MAD, first guess at the structure, which DFT may not use (18 atoms): 10 s on 4 vCPUs (AMD EPYC).", "revPBE single point (18 atoms, 3×3×3 k-mesh, spin-polarised): 22 s on 4 vCPUs (AMD EPYC).", "revPBE relaxation, 2 runs (18 atoms): 19 s (18 k-points, 2 steps) and 89 s (3×3×3 k-mesh, 14 steps) on 4 vCPUs.", "revPBE relaxation (18 atoms, 75 k-points, 2 steps): 14 s on 16 vCPUs (AMD EPYC).", "revPBE single point with band energies, 2 runs (18 atoms, 18 k-points): 29 s (bands at 3 k-points) and 42 s (bands at 26 k-points) on 4 vCPUs (AMD EPYC).", "Together these used 18 vCPU-minutes."]}}